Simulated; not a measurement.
{"formula": "C26H18N4", "space_group": "P-1", "property": "orbital make-up of the electronic states", "method": {"name": "r²SCAN+rVV10, with Löwdin's projections of the states", "program": "our DFT code", "known_error": "In our tests on 61 crystals, our DFT code and VASP agreed within 0.05 eV on a centre and 1 point on a share nine times in ten, but another choice of orbitals often changes a share by 10 to 60% of itself, and typically moves a centre by 0.1 eV, or by 0.3 for an early metal's d and 0.7 for a metal's p."}, "notes": ["Our DFT code projects the states on free atoms' orbitals, made orthogonal by Löwdin's method, and our own script averages over energy, so counts and shares are approximate.", "A shell's centre is the mean energy of the middle 80% of its filled states, over all its element's atoms, and its marks are the means around their 10% and 90% points. Its count includes its share of the bonds, so a formally empty shell has one too.", "What a shell has below the lowest energy that is counted, as in the 2s bands of N, O and F, is left out, so its count can be short.", "Energies are from the valence-band top, and states are counted down to −12 eV. A shell may have gaps between its marks, so its centre is a mean and needn't be a level. Weight in a distant band can pull a mark far out, and the centre too.", "The shares of the highest filled and the lowest empty state are means over any states that are degenerate with them. Those within 0.3 eV can differ, since a flatter band nearby can outweigh that state.", "The rest of the states lies in shells that aren't named, such as most elements' outer s, or in no orbital, as between the atoms."], "caution": "The crystal's structure or ground state is in some doubt; see the notes after the results.", "values": {"filled_shells": {"C 2p": {"electrons_per_atom": 2.7, "centre_eV": -5.01, "lower_mark_eV": -9.3, "upper_mark_eV": -1.6}, "H 1s": {"electrons_per_atom": 0.7, "centre_eV": -5.64, "lower_mark_eV": -9.5, "upper_mark_eV": -3.3}, "N 2p": {"electrons_per_atom": 3.4, "centre_eV": -3.68, "lower_mark_eV": -7.3, "upper_mark_eV": -1.5}}, "shares_within_0.3_eV_of_the_valence_band_top_percent": {"C 2p": 98, "N 2p": 1, "the rest": 1}, "shares_within_0.3_eV_of_the_conduction_band_bottom_percent": {"C 2p": 51, "N 2p": 46, "H 1s": 2, "the rest": 1}, "shares_of_the_highest_filled_state_percent": {"C 2p": 98, "N 2p": 1, "the rest": 1}, "shares_of_the_lowest_empty_state_percent": {"C 2p": 50, "N 2p": 47, "H 1s": 2, "the rest": 1}}, "structure": {"cell": {"a": 7.038, "b": 7.925, "c": 8.619, "alpha": 74.32, "beta": 86.18, "gamma": 91.18}, "sites": [["C", "2i", -0.0035, 0.4507, 0.1704], ["C", "2i", 0.0527, 0.3294, 0.0946], ["C", "2i", 0.0571, 0.3778, 0.9183], ["C", "2i", 0.1149, 0.2834, 0.6908], ["C", "2i", 0.1092, 0.1513, 0.1831], ["C", "2i", 0.3611, 0.8746, 0.8813], ["C", "2i", 0.38, 0.8852, 0.7173], ["C", "2i", 0.3864, 0.7049, 0.166], ["C", "2i", 0.4077, 0.7221, 0.9963], ["C", "2i", 0.43, 0.5545, 0.2754], ["C", "2i", 0.4476, 0.7455, 0.6643], ["C", "2i", 0.4759, 0.5779, 0.9429], ["C", "2i", 0.4974, 0.5907, 0.7747], ["H", "2i", 0.0066, 0.5792, 0.6989], ["H", "2i", 0.0278, 0.0508, 0.1477], ["H", "2i", 0.0876, 0.132, 0.3131], ["H", "2i", 0.2594, 0.1341, 0.152], ["H", "2i", 0.308, 0.9844, 0.9216], ["H", "2i", 0.3394, 1.003, 0.6303], ["H", "2i", 0.3311, 0.8142, 0.2062], ["H", "2i", 0.4058, 0.5407, 0.4037], ["H", "2i", 0.4644, 0.7553, 0.5361], ["N", "2i", 0.1107, 0.2569, 0.8478], ["N", "2i", 0.1231, 0.2854, 0.5545]], "relaxed_in": "r²SCAN+rVV10", "starting_structure": "a measured one from the Crystallography Open Database"}, "ground_state": {"method": "r²SCAN+rVV10", "program": "our DFT code", "energy_above_hull_meV_per_atom": 216, "magnetic_order": "none"}, "notes_on_the_results": {"notes": ["The remaining notes are on the crystal's structure and ground state.", "Its volume ends 7% smaller than in the measured structure from which it began. The calculation leaves out thermal and zero-point expansion.", "In our tests on crystals of molecules, so narrow a gap in r²SCAN+rVV10 was typically 25 to 40% narrower than HSE06's, which may itself be too narrow."]}, "run_times": {"this_property": ["Our DFT code, r²SCAN+rVV10 single point with density of states (48 atoms, 4×4×4 k-mesh, 448-point k-mesh for the density of states): 3.0 min on 16 vCPUs (Intel Xeon)."]}}